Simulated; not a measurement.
{"material": "RuAl", "structure_type": "CsCl type", "space_group": "Pm-3m (221)", "method": "Plane-wave PAW DFT, on a perfect, fully ordered crystal. r²SCAN, PBEsol and RPBE each relaxed it at 0 K within its space group, and searched its primitive cell for a lower electronic or magnetic state. Each keeps its own lattice. The main method is r²SCAN, whose lattice and moments any further method takes, with no such search. Spin–orbit coupling is left out unless it's named. Each film or square line is a flawless single crystal at 295 K, with the bulk's bands, and with walls that are assumed to scatter every electron diffusely. Grain boundaries, liners, surface states and confinement are left out, so the narrowest widths only show that model's limit. It's solved in the relaxation-time approximation, in which each state takes the transport time of the nearest patch of the Fermi surface in the bulk's full Boltzmann solution for scattering by phonons. A mean is over 192 evenly spread orientations, as for long grains in series.", "lab_check": "This model passed its lab check on elemental metals' films. With diffuse faces the main method differed from 16 measured rises in resistivity of thin single-crystal films, of 6 elemental metals and nearly all from one laboratory, by 39% on average (12 too low), where our limit for passing is 50%, and gave about half of the one magnet's. It differed from 12 less certain values by a factor of 1.5 on average. An earlier study of this model missed a stricter limit on more films. Lines are unchecked. No compound has a firm check.", "conventional_cell_by_method": {"r²SCAN": {"a_A": 2.983}, "PBEsol": {"a_A": 2.9761}, "RPBE": {"a_A": 3.0215}}, "primitive_cell_in_r²SCAN": {"vectors_A": [[2.983, 0.0, 0.0], [0.0, 2.983, 0.0], [0.0, 0.0, 2.983]], "fractional_sites": [["Ru", 0.0, 0.0, 0.0], ["Al", 0.5, 0.5, 0.5]]}, "largest_difference_from_a_fuller_solution_on_the_Cartesian_axes_at_5_to_20_nm_percent": {"r²SCAN": 0.4, "PBEsol": 0.5, "RPBE": 0.4, "r²SCAN with spin–orbit coupling": 0.4}, "widths_nm": [2, 3, 4, 5, 7, 10, 15, 20, 30, 50], "mean_resistivity_uohm_cm": {"r²SCAN": {"bulk": 6.68, "film": [19.7, 15.8, 13.7, 12.3, 10.7, 9.51, 8.52, 8.03, 7.54, 7.17], "line": [35.1, 25.7, 21.0, 18.1, 14.8, 12.3, 10.3, 9.34, 8.39, 7.67]}, "PBEsol": {"bulk": 6.45, "film": [19.2, 15.4, 13.3, 12.0, 10.4, 9.23, 8.27, 7.78, 7.31, 6.94], "line": [34.5, 25.2, 20.5, 17.7, 14.4, 12.0, 10.0, 9.07, 8.14, 7.43]}, "RPBE": {"bulk": 7.25, "film": [20.6, 16.5, 14.4, 13.0, 11.4, 10.1, 9.11, 8.61, 8.12, 7.75], "line": [36.3, 26.7, 21.8, 18.9, 15.5, 12.9, 10.9, 9.94, 8.98, 8.25]}, "r²SCAN with spin–orbit coupling": {"bulk": 6.94, "film": [20.2, 16.2, 14.1, 12.7, 11.1, 9.83, 8.83, 8.32, 7.83, 7.45], "line": [35.9, 26.4, 21.5, 18.6, 15.2, 12.7, 10.7, 9.67, 8.7, 7.96]}}, "least_and_most_of_the_orientations_tried_in_r²SCAN_uohm_cm": {"film": {"5 nm": [10.3, 14.2], "10 nm": [8.54, 10.4], "20 nm": [7.58, 8.48]}, "line": {"5 nm": [14.3, 20.0], "10 nm": [10.4, 13.1], "20 nm": [8.49, 9.72]}}, "by_top_face_in_r²SCAN_uohm_cm": {"(001), with the current along [100]": {"film": {"5 nm": 10.3, "10 nm": 8.54, "20 nm": 7.58}, "line": {"5 nm": 14.3, "10 nm": 10.4, "20 nm": 8.49}}, "(001), with the current at right angles to [100]": {"film": {"5 nm": 10.3, "10 nm": 8.54, "20 nm": 7.58}, "line": {"5 nm": 14.3, "10 nm": 10.4, "20 nm": 8.49}}, "(110), with the current along [001]": {"film": {"5 nm": 10.7, "10 nm": 8.69, "20 nm": 7.64}, "line": {"5 nm": 14.4, "10 nm": 10.5, "20 nm": 8.54}}, "(110), with the current at right angles to [001]": {"film": {"5 nm": 14.2, "10 nm": 10.4, "20 nm": 8.48}, "line": {"5 nm": 18.3, "10 nm": 12.4, "20 nm": 9.41}}, "(111), with the current along [10-1]": {"film": {"5 nm": 13.2, "10 nm": 9.98, "20 nm": 8.25}, "line": {"5 nm": 18.3, "10 nm": 12.5, "20 nm": 9.46}}, "(111), with the current at right angles to [10-1]": {"film": {"5 nm": 13.2, "10 nm": 9.98, "20 nm": 8.25}, "line": {"5 nm": 18.6, "10 nm": 12.5, "20 nm": 9.44}}}, "mean_resistivity_of_a_10_nm_line": {"range_across_methods_as_percent_of_their_mean": 7.8, "over_copper's_in_the_same_functional": {"r²SCAN": 1.51, "PBEsol": 1.49, "RPBE": 1.49, "r²SCAN with spin–orbit coupling": 1.56}}, "mean_resistivity_of_a_5_nm_line": {"range_across_methods_as_percent_of_their_mean": 6.4, "over_copper's_in_the_same_functional": {"r²SCAN": 1.25, "PBEsol": 1.23, "RPBE": 1.22, "r²SCAN with spin–orbit coupling": 1.28}}, "run_times": ["r²SCAN relaxation of the crystal, with a search for lower electronic states, in the DFT code (2 atoms): 16 s on 16 vCPUs (AMD EPYC).", "PBEsol relaxation of the crystal, with a search for lower electronic states, in the DFT code (2 atoms): 10 s on 32 vCPUs (AMD EPYC).", "RPBE relaxation of the crystal, with a search for lower electronic states, in the DFT code (2 atoms): 9 s on 32 vCPUs (AMD EPYC).", "r²SCAN phonons and phonon-limited resistivity, in the DFT code (2 atoms): 122 s on 32 vCPUs (AMD EPYC).", "PBEsol phonons and phonon-limited resistivity, in the DFT code (2 atoms): 83 s on 32 vCPUs (AMD EPYC).", "RPBE phonons and phonon-limited resistivity, in the DFT code (2 atoms): 84 s on 32 vCPUs (AMD EPYC).", "r²SCAN with spin–orbit coupling phonons and phonon-limited resistivity, in the DFT code (2 atoms): 464 s on 32 vCPUs (AMD EPYC)."]}